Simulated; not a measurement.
{"material": "β-Al₀.₅Ga₁.₅O₃/β-Al₁.₂₅Ga₀.₇₅O₃ on β-Ga₂O₃(010)", "family": "junctions of β-Ga₂O₃'s alloys", "design": {"substrate": "beta-Ga2O3", "face": "010", "first": "beta-Al0.5Ga1.5O3", "second": "beta-Al1.25Ga0.75O3"}, "junction": "β-Al₀.₅Ga₁.₅O₃/β-Al₁.₂₅Ga₀.₇₅O₃ on β-Ga₂O₃(010)", "structure": "β-gallia", "substrate": "β-Ga₂O₃", "face": "(010)", "method": {"program": "dft", "version": "0.2.0 for most permittivities and relaxations of superlattices", "settings": "PAW at 520 eV. Each layer is relaxed in r²SCAN as a strained bulk crystal. Its band edges are those of a dielectric-dependent hybrid, which is PBE0 with its share of exact exchange set once to the inverse of the layer's electronic permittivity in r²SCAN. r²SCAN adds the shifts from a finer k-mesh and from spin–orbit coupling. The potentials at the atoms of an r²SCAN superlattice line up the two layers, whose middles are held while the interfaces relax, and the barriers are the mean of its two interfaces'."}, "check_against_measurements": {"summary": "The barrier for electrons was compared with 10 measured junctions of β-(Al,Ga)₂O₃ on β-Ga₂O₃ (Bhuiyan et al., 2020, 2021 and 2023; Wakabayashi et al., 2018), each a valence offset from photoemission plus measured gaps, with up to 52% Al, which was rounded to eighths. Its mean error was 0.07 eV in a value and 0.12 eV in a change between two junctions, but nine of the ten come from one laboratory and are uncertain by 0.15 to 0.2 eV, and four are on (100), which isn't offered here since its calculated value depends by up to 0.2 eV on where the alloy's cell is cut. The barrier for holes, on which the type of alignment rests, failed its check, and the face's effect, alloys with In or more Al, other substrates and the gaps are unchecked.", "properties": {"barrier for electrons": {"bar": "met", "least_change_taken_as_resolved": "0.2 eV"}}, "failed": {"barrier for holes": "an error in a change of 0.133 eV, against a bar of 0.06 and 0.125 for predicting no change"}}, "warnings": "An alloy is one small ordered cell, the interfaces are undoped, and the atoms don't vibrate. Whether a layer could be grown, or would relax its strain, separate or take another structure, is untested.", "definitions": "The barrier for electrons is the second layer's conduction edge less the first's, and that for holes is the first's valence edge less the second's. Of the four methods, the last is the result, and the only one that the check against measurements speaks of. The substrate only sets the lattice in the plane. Strain is positive under tension, against a lattice that in an alloy is interpolated linearly between calculated ones.", "barriers_from_the_first_layer_into_the_second_eV": {"r²SCAN": {"electrons": 0.729, "holes": -0.092}, "HSE06": {"electrons": 0.694, "holes": -0.052}, "dielectric-dependent hybrid": {"electrons": 0.795, "holes": 0.133}, "that hybrid with spin–orbit coupling": {"electrons": 0.795, "holes": 0.132}}, "calculated_alignment": "straddling (type I)", "layers": [{"material": "β-Al₀.₅Ga₁.₅O₃", "is_an_ordered_model_of_an_alloy": true, "strains_along_the_cell_vectors_in_the_plane_percent": [0.83, 0.92], "principal_strains_in_the_plane_percent": [0.82, 0.96], "strain_along_the_growth_percent": -0.83, "mean_bonds_A": {"Al–O": 1.945, "Ga–O": 1.995, "Ga–O in tetrahedra": 1.848}, "electronic_permittivity_r2scan": 3.57, "share_of_exact_exchange": 0.28, "orbitals_of_the_edges_r2scan": {"valence": {"O 2p": 0.983, "Ga 4p": 0.006, "Ga 3d": 0.006}, "conduction": {"O 2s": 0.303, "O 2p": 0.046, "Al 3s": 0.075, "Ga 4s": 0.559, "Ga 4p": 0.016}}, "gap_eV": {"r²SCAN": 3.278, "HSE06": 4.406, "dielectric-dependent hybrid": 5.439, "that hybrid with spin–orbit coupling": 5.44}, "structure_before_relaxing_A": {"symbols": ["O", "O", "O", "O", "O", "O", "O", "O", "O", "O", "O", "O", "Al", "Al", "Ga", "Ga", "Ga", "Ga", "Ga", "Ga"], "cell": [[5.809, 0.0, 0.0], [-2.925066, 11.899769, 0.0], [0.0, 0.0, 2.991042]], "positions": [[0.156354, 1.963462, 0.0], [2.764431, 2.05866, 0.0], [0.04208, 5.902285, 0.0], [2.841854, 5.997484, 0.0], [0.119503, 9.841109, 0.0], [2.72758, 9.936307, 0.0], [4.304387, 0.047599, 1.495521], [1.582036, 3.891225, 1.495521], [4.190113, 3.986423, 1.495521], [-1.306179, 7.913346, 1.495521], [1.301898, 8.008545, 1.495521], [-1.420453, 11.85217, 1.495521], [2.990452, 4.045922, 0.0], [-0.106518, 7.853848, 0.0], [1.356015, 1.903963, 1.495521], [1.527919, 9.995806, 1.495521], [4.354899, 1.070979, 0.0], [-1.470965, 10.82879, 0.0], [-0.008432, 4.878905, 1.495521], [2.892366, 7.020864, 1.495521]]}, "structure_after_relaxing_A": {"symbols": ["O", "O", "O", "O", "O", "O", "O", "O", "O", "O", "O", "O", "Al", "Al", "Ga", "Ga", "Ga", "Ga", "Ga", "Ga"], "cell": [[5.809, 0.0, 0.0], [-2.925066, 11.899769, 0.0], [0.0, 0.0, 2.982012]], "positions": [[0.155898, 1.981749, 0.0], [2.794061, 2.137197, 0.0], [0.035914, 5.950538, 0.0], [2.84802, 5.949231, 0.0], [0.089873, 9.762572, 0.0], [2.728036, 9.91802, 0.0], [4.297626, 0.031885, 1.491006], [1.61184, 3.928555, 1.491006], [4.146273, 4.044425, 1.491006], [-1.262339, 7.855344, 1.491006], [1.272094, 7.971214, 1.491006], [-1.413692, 11.867884, 1.491006], [2.977465, 4.0897, 0.0], [-0.093531, 7.810069, 0.0], [1.386395, 1.920402, 1.491006], [1.497539, 9.979367, 1.491006], [4.353545, 1.100213, 0.0], [-1.469611, 10.799557, 0.0], [-0.017654, 4.879998, 1.491006], [2.901588, 7.019771, 1.491006]]}}, {"material": "β-Al₁.₂₅Ga₀.₇₅O₃", "is_an_ordered_model_of_an_alloy": true, "strains_along_the_cell_vectors_in_the_plane_percent": [2.09, 2.33], "principal_strains_in_the_plane_percent": [2.06, 2.43], "strain_along_the_growth_percent": -1.56, "mean_bonds_A": {"Al–O": 1.946, "Al–O in tetrahedra": 1.797, "Ga–O in tetrahedra": 1.852}, "electronic_permittivity_r2scan": 3.28, "share_of_exact_exchange": 0.305, "orbitals_of_the_edges_r2scan": {"valence": {"O 2p": 0.98, "Al 3p": 0.006, "Ga 4p": 0.006}, "conduction": {"O 2s": 0.295, "O 2p": 0.07, "Al 3s": 0.232, "Al 3p": 0.006, "Ga 4s": 0.376, "Ga 4p": 0.022}}, "gap_eV": {"r²SCAN": 3.914, "HSE06": 5.047, "dielectric-dependent hybrid": 6.367, "that hybrid with spin–orbit coupling": 6.367}, "structure_before_relaxing_A": {"symbols": ["O", "O", "O", "O", "O", "O", "O", "O", "O", "O", "O", "O", "Al", "Al", "Al", "Al", "Al", "Ga", "Ga", "Ga"], "cell": [[5.809, 0.0, 0.0], [-2.925066, 11.899769, 0.0], [0.0, 0.0, 2.918885]], "positions": [[0.156354, 1.963462, 0.0], [2.764431, 2.05866, 0.0], [0.04208, 5.902285, 0.0], [2.841854, 5.997484, 0.0], [0.119503, 9.841109, 0.0], [2.72758, 9.936307, 0.0], [4.304387, 0.047599, 1.459442], [1.582036, 3.891225, 1.459442], [4.190113, 3.986423, 1.459442], [-1.306179, 7.913346, 1.459442], [1.301898, 8.008545, 1.459442], [-1.420453, 11.85217, 1.459442], [2.990452, 4.045922, 0.0], [-0.106518, 7.853848, 0.0], [1.356015, 1.903963, 1.459442], [1.527919, 9.995806, 1.459442], [4.354899, 1.070979, 0.0], [-1.470965, 10.82879, 0.0], [-0.008432, 4.878905, 1.459442], [2.892366, 7.020864, 1.459442]]}, "structure_after_relaxing_A": {"symbols": ["O", "O", "O", "O", "O", "O", "O", "O", "O", "O", "O", "O", "Al", "Al", "Al", "Al", "Al", "Ga", "Ga", "Ga"], "cell": [[5.809, 0.0, 0.0], [-2.925066, 11.899769, 0.0], [0.0, 0.0, 2.911936]], "positions": [[0.163925, 1.878439, 0.0], [2.797499, 2.056325, 0.0], [0.053176, 5.965688, 0.0], [2.836162, 5.921722, 0.0], [0.130848, 9.830662, 0.0], [2.664833, 9.999186, 0.0], [4.303023, 0.070143, 1.455968], [1.584389, 3.829642, 1.455968], [4.149592, 4.006646, 1.455968], [-1.25969, 7.895209, 1.455968], [1.298085, 8.052184, 1.455968], [-1.403967, 11.906521, 1.455968], [2.960225, 4.025649, 0.0], [-0.058758, 7.851049, 0.0], [1.377301, 1.873881, 1.455968], [1.480697, 10.052212, 1.455968], [4.361417, 1.082642, 0.0], [-1.487827, 10.809181, 0.0], [-0.015688, 4.853231, 1.455968], [2.904098, 7.037479, 1.455968]]}}], "superlattice": {"thicknesses_A": {"β-Al₀.₅Ga₁.₅O₃": 10.4, "β-Al₁.₂₅Ga₀.₇₅O₃": 10.2}, "atoms_held": [2, 5, 9, 12, 16, 19, 22, 25, 29, 32, 36, 39, 44, 47, 50, 53, 58, 61, 64, 67, 71, 74, 78, 81, 85, 88, 93, 96, 100, 103, 107, 110, 113, 116, 121, 124, 127, 130, 135, 138], "structure_before_relaxing_A": {"symbols": ["O", "O", "O", "O", "O", "O", "O", "O", "O", "O", "O", "O", "O", "O", "O", "O", "O", "O", "O", "O", "O", "O", "O", "O", "O", "O", "O", "O", "O", "O", "O", "O", "O", "O", "O", "O", "O", "O", "O", "O", "O", "O", "Al", "Al", "Al", "Al", "Al", "Al", "Al", "Ga", "Ga", "Ga", "Ga", "Ga", "Ga", "Ga", "Ga", "Ga", "Ga", "Ga", "Ga", "Ga", "Ga", "Ga", "Ga", "Ga", "Ga", "Ga", "Ga", "Ga", "O", "O", "O", "O", "O", "O", "O", "O", "O", "O", "O", "O", "O", "O", "O", "O", "O", "O", "O", "O", "O", "O", "O", "O", "O", "O", "O", "O", "O", "O", "O", "O", "O", "O", "O", "O", "O", "O", "O", "O", "O", "O", "Al", "Al", "Al", "Al", "Al", "Al", "Al", "Al", "Al", "Al", "Al", "Al", "Al", "Al", "Al", "Al", "Al", "Ga", "Ga", "Ga", "Ga", "Ga", "Ga", "Ga", "Ga", "Ga", "Ga", "Ga"], "cell": [[5.809, 0.0, 0.0], [-2.925066, 11.899769, 0.0], [0.0, 0.0, 20.628818]], "positions": [[0.155898, 1.981749, 0.0], [0.155898, 1.981749, 2.982012], [0.155898, 1.981749, 5.964024], [0.155898, 1.981749, 8.946036], [2.794061, 2.137197, 2.982012], [2.794061, 2.137197, 5.964024], [2.794061, 2.137197, 8.946036], [0.035914, 5.950538, 0.0], [0.035914, 5.950538, 2.982012], [0.035914, 5.950538, 5.964024], [0.035914, 5.950538, 8.946036], [2.84802, 5.949231, 2.982012], [2.84802, 5.949231, 5.964024], [2.84802, 5.949231, 8.946036], [0.089873, 9.762572, 0.0], [0.089873, 9.762572, 2.982012], [0.089873, 9.762572, 5.964024], [0.089873, 9.762572, 8.946036], [2.728036, 9.91802, 2.982012], [2.728036, 9.91802, 5.964024], [2.728036, 9.91802, 8.946036], [4.297626, 0.031885, 1.491006], [4.297626, 0.031885, 4.473018], [4.297626, 0.031885, 7.45503], [1.61184, 3.928555, 1.491006], [1.61184, 3.928555, 4.473018], [1.61184, 3.928555, 7.45503], [1.61184, 3.928555, 10.437042], [4.146273, 4.044425, 1.491006], [4.146273, 4.044425, 4.473018], [4.146273, 4.044425, 7.45503], [-1.262339, 7.855344, 1.491006], [-1.262339, 7.855344, 4.473018], [-1.262339, 7.855344, 7.45503], [-1.262339, 7.855344, 10.437042], [1.272094, 7.971214, 1.491006], [1.272094, 7.971214, 4.473018], [1.272094, 7.971214, 7.45503], [-1.413692, 11.867884, 1.491006], [-1.413692, 11.867884, 4.473018], [-1.413692, 11.867884, 7.45503], [-1.413692, 11.867884, 10.437042], [2.977465, 4.0897, 0.0], [2.977465, 4.0897, 2.982012], [2.977465, 4.0897, 5.964024], [2.977465, 4.0897, 8.946036], [-0.093531, 7.810069, 2.982012], [-0.093531, 7.810069, 5.964024], [-0.093531, 7.810069, 8.946036], [1.386395, 1.920402, 1.491006], [1.386395, 1.920402, 4.473018], [1.386395, 1.920402, 7.45503], [1.497539, 9.979367, 1.491006], [1.497539, 9.979367, 4.473018], [1.497539, 9.979367, 7.45503], [1.497539, 9.979367, 10.437042], [4.353545, 1.100213, 0.0], [4.353545, 1.100213, 2.982012], [4.353545, 1.100213, 5.964024], [4.353545, 1.100213, 8.946036], [-1.469611, 10.799557, 2.982012], [-1.469611, 10.799557, 5.964024], [-1.469611, 10.799557, 8.946036], [-0.017654, 4.879998, 1.491006], [-0.017654, 4.879998, 4.473018], [-0.017654, 4.879998, 7.45503], [2.901588, 7.019771, 1.491006], [2.901588, 7.019771, 4.473018], [2.901588, 7.019771, 7.45503], [2.901588, 7.019771, 10.437042], [0.163925, 1.878439, 11.89301], [0.163925, 1.878439, 14.804946], [0.163925, 1.878439, 17.716882], [2.797499, 2.056325, 11.89301], [2.797499, 2.056325, 14.804946], [2.797499, 2.056325, 17.716882], [2.797499, 2.056325, 0.0], [0.053176, 5.965688, 11.89301], [0.053176, 5.965688, 14.804946], [0.053176, 5.965688, 17.716882], [2.836162, 5.921722, 11.89301], [2.836162, 5.921722, 14.804946], [2.836162, 5.921722, 17.716882], [2.836162, 5.921722, 0.0], [0.130848, 9.830662, 11.89301], [0.130848, 9.830662, 14.804946], [0.130848, 9.830662, 17.716882], [2.664833, 9.999186, 11.89301], [2.664833, 9.999186, 14.804946], [2.664833, 9.999186, 17.716882], [2.664833, 9.999186, 0.0], [4.303023, 0.070143, 10.437042], [4.303023, 0.070143, 13.348978], [4.303023, 0.070143, 16.260914], [4.303023, 0.070143, 19.17285], [1.584389, 3.829642, 13.348978], [1.584389, 3.829642, 16.260914], [1.584389, 3.829642, 19.17285], [4.149592, 4.006646, 10.437042], [4.149592, 4.006646, 13.348978], [4.149592, 4.006646, 16.260914], [4.149592, 4.006646, 19.17285], [-1.25969, 7.895209, 13.348978], [-1.25969, 7.895209, 16.260914], [-1.25969, 7.895209, 19.17285], [1.298085, 8.052184, 10.437042], [1.298085, 8.052184, 13.348978], [1.298085, 8.052184, 16.260914], [1.298085, 8.052184, 19.17285], [1.521099, 0.006752, 13.348978], [1.521099, 0.006752, 16.260914], [1.521099, 0.006752, 19.17285], [2.960225, 4.025649, 11.89301], [2.960225, 4.025649, 14.804946], [2.960225, 4.025649, 17.716882], [-0.058758, 7.851049, 11.89301], [-0.058758, 7.851049, 14.804946], [-0.058758, 7.851049, 17.716882], [-0.058758, 7.851049, 0.0], [1.377301, 1.873881, 10.437042], [1.377301, 1.873881, 13.348978], [1.377301, 1.873881, 16.260914], [1.377301, 1.873881, 19.17285], [1.480697, 10.052212, 13.348978], [1.480697, 10.052212, 16.260914], [1.480697, 10.052212, 19.17285], [4.361417, 1.082642, 11.89301], [4.361417, 1.082642, 14.804946], [4.361417, 1.082642, 17.716882], [-1.487827, 10.809181, 11.89301], [-1.487827, 10.809181, 14.804946], [-1.487827, 10.809181, 17.716882], [-1.487827, 10.809181, 0.0], [-0.015688, 4.853231, 10.437042], [-0.015688, 4.853231, 13.348978], [-0.015688, 4.853231, 16.260914], [-0.015688, 4.853231, 19.17285], [2.904098, 7.037479, 13.348978], [2.904098, 7.037479, 16.260914], [2.904098, 7.037479, 19.17285]]}, "structure_after_relaxing_A": {"symbols": ["O", "O", "O", "O", "O", "O", "O", "O", "O", "O", "O", "O", "O", "O", "O", "O", "O", "O", "O", "O", "O", "O", "O", "O", "O", "O", "O", "O", "O", "O", "O", "O", "O", "O", "O", "O", "O", "O", "O", "O", "O", "O", "Al", "Al", "Al", "Al", "Al", "Al", "Al", "Ga", "Ga", "Ga", "Ga", "Ga", "Ga", "Ga", "Ga", "Ga", "Ga", "Ga", "Ga", "Ga", "Ga", "Ga", "Ga", "Ga", "Ga", "Ga", "Ga", "Ga", "O", "O", "O", "O", "O", "O", "O", "O", "O", "O", "O", "O", "O", "O", "O", "O", "O", "O", "O", "O", "O", "O", "O", "O", "O", "O", "O", "O", "O", "O", "O", "O", "O", "O", "O", "O", "O", "O", "O", "O", "O", "O", "Al", "Al", "Al", "Al", "Al", "Al", "Al", "Al", "Al", "Al", "Al", "Al", "Al", "Al", "Al", "Al", "Al", "Ga", "Ga", "Ga", "Ga", "Ga", "Ga", "Ga", "Ga", "Ga", "Ga", "Ga"], "cell": [[5.809, 0.0, 0.0], [-2.925066, 11.899769, 0.0], [0.0, 0.0, 20.628818]], "positions": [[0.17966, 1.953971, -0.044133], [0.154723, 1.983616, 2.978603], [0.155898, 1.981749, 5.964024], [0.192202, 1.963675, 9.000444], [2.789677, 2.134891, 2.983427], [2.794061, 2.137197, 5.964024], [2.774911, 2.122127, 8.977764], [0.044387, 5.959983, 0.023834], [0.036988, 5.957091, 2.986432], [0.035914, 5.950538, 5.964024], [0.040033, 5.951083, 8.935222], [2.847982, 5.945995, 2.985536], [2.84802, 5.949231, 5.964024], [2.841668, 5.93454, 8.933866], [0.111746, 9.797764, -0.030226], [0.094383, 9.76509, 2.982233], [0.089873, 9.762572, 5.964024], [0.095677, 9.783527, 8.942805], [2.726727, 9.916317, 2.976944], [2.728036, 9.91802, 5.964024], [2.733341, 9.945122, 8.950044], [4.300736, 0.043925, 1.485735], [4.297626, 0.031885, 4.473018], [4.306767, 0.049957, 7.470465], [1.608434, 3.919066, 1.494994], [1.61184, 3.928555, 4.473018], [1.609777, 3.922552, 7.455513], [1.591246, 3.856347, 10.432399], [4.148571, 4.030691, 1.504052], [4.146273, 4.044425, 4.473018], [4.148339, 4.029884, 7.450891], [-1.262118, 7.874699, 1.497739], [-1.262339, 7.855344, 4.473018], [-1.262555, 7.857927, 7.452132], [-1.262619, 7.873827, 10.413573], [1.278176, 7.985861, 1.490851], [1.272094, 7.971214, 4.473018], [1.274858, 7.978216, 7.456077], [-1.417647, 11.860408, 1.507273], [-1.413692, 11.867884, 4.473018], [-1.408412, 11.875641, 7.440979], [-1.402279, 11.918217, 10.404634], [2.967476, 4.065886, 0.027194], [2.974727, 4.080948, 2.988717], [2.977465, 4.0897, 5.964024], [2.969613, 4.0664, 8.932974], [-0.089622, 7.819505, 2.986752], [-0.093531, 7.810069, 5.964024], [-0.084287, 7.821358, 8.935046], [1.375251, 1.90631, 1.477872], [1.386395, 1.920402, 4.473018], [1.379364, 1.917096, 7.46986], [1.506809, 9.997967, 1.477029], [1.497539, 9.979367, 4.473018], [1.500207, 9.995159, 7.458412], [1.50559, 10.024081, 10.438064], [4.357503, 1.094915, -0.020941], [4.350905, 1.104046, 2.981006], [4.353545, 1.100213, 5.964024], [4.364829, 1.120388, 8.968445], [-1.468483, 10.793104, 2.991536], [-1.469611, 10.799557, 5.964024], [-1.461796, 10.824499, 8.937777], [-0.019333, 4.877589, 1.505042], [-0.017654, 4.879998, 4.473018], [-0.020254, 4.876401, 7.449244], [2.905947, 7.023133, 1.502439], [2.901588, 7.019771, 4.473018], [2.901245, 7.020318, 7.452623], [2.905289, 7.020772, 10.411339], [0.176017, 1.892066, 11.894541], [0.163925, 1.878439, 14.804946], [0.164978, 1.882793, 17.71188], [2.803419, 2.070123, 11.881723], [2.797499, 2.056325, 14.804946], [2.800828, 2.061021, 17.722126], [2.773782, 2.113645, -0.020429], [0.04693, 5.954503, 11.879302], [0.053176, 5.965688, 14.804946], [0.050866, 5.961962, 17.719829], [2.837653, 5.924693, 11.882824], [2.836162, 5.921722, 14.804946], [2.837958, 5.928442, 17.720906], [2.842343, 5.939362, 0.022464], [0.111086, 9.809087, 11.931183], [0.130848, 9.830662, 14.804946], [0.127021, 9.822594, 17.71193], [2.708859, 9.973633, 11.950142], [2.664833, 9.999186, 14.804946], [2.674542, 9.985057, 17.704557], [2.698237, 9.9633, -0.050753], [4.30735, 0.078773, 10.480642], [4.306643, 0.074693, 13.349945], [4.303023, 0.070143, 16.260914], [4.298554, 0.020695, 19.113915], [1.586026, 3.832385, 13.349655], [1.584389, 3.829642, 16.260914], [1.589332, 3.854936, 19.163424], [4.145591, 4.025616, 10.406179], [4.149164, 4.005107, 13.340911], [4.149592, 4.006646, 16.260914], [4.146323, 4.023807, 19.187522], [-1.258501, 7.876913, 13.348771], [-1.25969, 7.895209, 16.260914], [-1.257374, 7.877788, 19.179913], [1.280338, 7.991713, 10.418046], [1.295805, 8.043424, 13.349517], [1.298085, 8.052184, 16.260914], [1.295253, 8.039076, 19.17329], [1.529367, 0.019177, 13.349232], [1.521099, 0.006752, 16.260914], [1.521495, 0.021465, 19.189511], [2.963144, 4.043093, 11.876756], [2.960225, 4.025649, 14.804946], [2.961245, 4.043027, 17.723995], [-0.072281, 7.832881, 11.885213], [-0.058758, 7.851049, 14.804946], [-0.063392, 7.842826, 17.71783], [-0.076324, 7.831452, 0.019725], [1.397909, 1.90593, 10.448926], [1.380654, 1.884431, 13.35611], [1.377301, 1.873881, 16.260914], [1.393915, 1.89954, 19.148637], [1.479395, 10.043405, 13.361423], [1.480697, 10.052212, 16.260914], [1.480351, 10.0174, 19.152842], [4.371427, 1.108102, 11.912131], [4.361417, 1.082642, 14.804946], [4.364275, 1.086588, 17.704045], [-1.471519, 10.832645, 11.88359], [-1.487827, 10.809181, 14.804946], [-1.486501, 10.81563, 17.728028], [-1.475236, 10.806589, 0.010927], [-0.014263, 4.857886, 10.407868], [-0.016122, 4.855861, 13.344192], [-0.015688, 4.853231, 16.260914], [-0.015376, 4.859893, 19.186231], [2.900987, 7.035491, 13.344807], [2.904098, 7.037479, 16.260914], [2.903266, 7.039032, 19.182757]]}}, "run_times": ["r²SCAN relaxation of a strained layer in the DFT code, 2 runs (20 atoms): 44 to 55 s each on 16 vCPUs (AMD EPYC).", "r²SCAN bands and permittivity of a strained layer in the DFT code, 2 runs (20 atoms): 262 to 293 s each on 16 vCPUs (AMD EPYC).", "r²SCAN, HSE06, dielectric-dependent hybrid and spin–orbit levels of a strained layer in the DFT code, 2 runs (20 atoms): 68 to 74 s each on 16 vCPUs (AMD EPYC).", "r²SCAN relaxation of the superlattice (140 atoms): 93 s on 16 vCPUs (AMD EPYC)."]}